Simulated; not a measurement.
{"film": "amorphous InGaZnO₄ (cooled at 270 K/ps)", "defect": "none", "method": "Plane-wave PAW DFT in VASP 6.6.1, with the potentials In_d, Ga_d_GW, Zn, O and H, at 450 eV, in a periodic amorphous cell of about 72 metal atoms, made self-consistent at the one k-point (¼, ¼, ¼). Each run begins with a rough one in PBEsol, which in a charged cell gives a BRMIX warning, as it starts from neutral atoms. Every run is a single point at a structure that r²SCAN relaxed in our DFT code, in a cell that a learned potential had quenched. r²SCAN and LAK are meta-GGAs, and HSE06 is a screened hybrid. A shift is a core electron's binding energy, as XPS sees it, less its element's mean in the perfect cell. An initial-state shift has no hole, and is that of the depth of r²SCAN's 1s level, for the metals too. A shift with the hole comes from the cost in total energy of taking an electron from one atom's O 1s, In 3d, Ga 2p or Zn 2p shell and out of the cell, while the valence electrons relax, without spin, and the atoms and the other core electrons are held. That cost less the 1s level's depth is set against its mean over eight O, or two atoms of that metal, drawn at random from the perfect cell, and the difference is added to the initial-state shift. So a cell's drawn atoms of one element have the same mean shift in every method, and the methods' agreement on the metals is partly by construction. The crystals were relaxed in r²SCAN in VASP, and then run likewise. In, Ga and Zn count as bonded to O within 2.65, 2.35 and 2.5 Å, and to H within 2.45, 2.2 and 2.25, and H to O within 1.3.", "film's_making": "The film is modelled by 8 cubic, periodic and stoichiometric cells of 168 atoms, with no surface and no hydrogen of their own. A learned potential cooled each from a melt, at 270 K/ps from 1,900 to 700 K, at no pressure. r²SCAN relaxed the cells to zero pressure, though a cube keeps a shear stress of about 1 GPa, and aged them: it put a vacancy (neutral, and +2) or a proton at each O, or a hydride beside each metal atom, relaxed, undid that and relaxed again, and kept any form that was over 0.04 eV lower with no O–O or metal–metal bond. A wider search can still find lower ones. A sputtered or ALD film isn't made so, and its structure may differ.", "known_errors": "An initial-state shift can have the wrong sign beside a defect: in our first 450 or so defects, r²SCAN's hole added 0.4 to 1.0 eV at a hydroxyl, and took 0.3 to 1.0 eV from a metal with trapped electrons, 0.2 ± 0.1 from a hydride's metal and 0.1 ± 0.2 from an O beside a vacancy. Beside a charged defect that was alone, with no free carriers, the shifts would be roughly 0.2 eV higher for each positive charge and lower for each negative one, which can be 100% of them, and that isn't added. The few drawn atoms leave the zero of the shifts with a hole unsure by about 0.04 eV, or 8% of a shift of 0.5 eV. In five defects' cells, a cutoff of 600 eV or four k-points moved r²SCAN's shifts by at most 0.01 eV, or 2% of their mean size. Between gases, such shifts were within about 5% of those of PySCF with all electrons, though each metal had only two or three gases. No larger cell was tried, and no second code has repeated a film.", "lab_check": "Against hydroxyls' measured O 1s shifts in eight crystalline hydroxides and oxyhydroxides, r²SCAN's were 14% (0.16 eV) off on average, mostly too small, which passes our bar of 25%. LAK's and HSE06's were 12% off. In amorphous InGaZnO₄, ZnGa₂O₄ and ZnAl₂O₄, seven separations of O 1s from a metal's line, less the same in that metal's own oxide, were 92% (0.23 eV) off in r²SCAN, which misses that bar, though the sources themselves scatter by 0.1 to 0.3 eV. The shifts of metal–metal bonds in GaSe and InSe had the right sign and were 33% too small, but are too few for a test. No shift at a vacancy or a hydride was checked.", "series": "XPS shifts: perfect cells of amorphous InGaZnO₄ (cooled at 270 K/ps)", "cell": {"name": "cell 4", "atoms": "In24 Ga24 Zn24 O96", "side_Å": 12.87, "film's_density_g/cm³": 5.75}, "atoms": [{"line": "In 3d of atom 18", "neighbours": "O at 2.08, 2.11, 2.13, 2.16 and 2.18 Å; nearest metal Zn at 3.06 Å", "initial-state_shift_in_r²SCAN_eV": 0.15, "shift_with_the_hole_eV": {"r²SCAN": 0.18, "LAK": 0.17, "HSE06": 0.2}}, {"line": "In 3d of atom 22", "neighbours": "O at 2.13, 2.13, 2.14, 2.16, 2.30 and 2.42 Å; nearest metal Zn at 3.01 Å", "initial-state_shift_in_r²SCAN_eV": 0.04, "shift_with_the_hole_eV": {"r²SCAN": 0.0, "LAK": 0.02, "HSE06": -0.01}}, {"line": "Ga 2p of atom 25", "neighbours": "O at 1.88, 1.88, 1.93, 1.99 and 2.02 Å; nearest metal Ga at 2.86 Å", "initial-state_shift_in_r²SCAN_eV": 0.26, "shift_with_the_hole_eV": {"r²SCAN": 0.26, "LAK": 0.27, "HSE06": 0.25}}, {"line": "Ga 2p of atom 32", "neighbours": "O at 1.83, 1.86, 1.87 and 1.88 Å; nearest metal Zn at 2.89 Å", "initial-state_shift_in_r²SCAN_eV": 0.15, "shift_with_the_hole_eV": {"r²SCAN": 0.16, "LAK": 0.14, "HSE06": 0.16}}, {"line": "Zn 2p of atom 53", "neighbours": "O at 1.91, 1.91, 1.97 and 2.05 Å; nearest metal In at 2.93 Å", "initial-state_shift_in_r²SCAN_eV": -0.08, "shift_with_the_hole_eV": {"r²SCAN": -0.16, "LAK": -0.17, "HSE06": -0.16}}, {"line": "Zn 2p of atom 60", "neighbours": "O at 1.99, 2.00, 2.05 and 2.05 Å; nearest metal Zn at 2.94 Å", "initial-state_shift_in_r²SCAN_eV": 0.02, "shift_with_the_hole_eV": {"r²SCAN": 0.1, "LAK": 0.11, "HSE06": 0.1}}, {"line": "O 1s of atom 72", "neighbours_(and_how_many_O_each_metal_has)": "Zn at 1.89 Å (4 O), Zn at 1.94 Å (4 O), Zn at 2.12 Å (5 O), In at 2.14 Å (5 O)", "initial-state_shift_in_r²SCAN_eV": -0.34, "shift_with_the_hole_eV": {"r²SCAN": -0.37, "LAK": -0.41, "HSE06": -0.38}}, {"line": "O 1s of atom 78", "neighbours_(and_how_many_O_each_metal_has)": "Ga at 1.83 Å (4 O), Ga at 1.93 Å (5 O), Zn at 1.95 Å (4 O)", "initial-state_shift_in_r²SCAN_eV": 0.22, "shift_with_the_hole_eV": {"r²SCAN": 0.48, "LAK": 0.52, "HSE06": 0.49}}, {"line": "O 1s of atom 84", "neighbours_(and_how_many_O_each_metal_has)": "Ga at 1.95 Å (4 O), Ga at 1.99 Å (5 O), Zn at 2.01 Å (4 O), In at 2.23 Å (5 O)", "initial-state_shift_in_r²SCAN_eV": 0.07, "shift_with_the_hole_eV": {"r²SCAN": 0.18, "LAK": 0.18, "HSE06": 0.19}}, {"line": "O 1s of atom 86", "neighbours_(and_how_many_O_each_metal_has)": "In at 2.05 Å (5 O), In at 2.08 Å (5 O), Zn at 2.14 Å (5 O)", "initial-state_shift_in_r²SCAN_eV": -0.54, "shift_with_the_hole_eV": {"r²SCAN": -0.77, "LAK": -0.77, "HSE06": -0.77}}, {"line": "O 1s of atom 87", "neighbours_(and_how_many_O_each_metal_has)": "Ga at 1.82 Å (4 O), In at 2.14 Å (5 O), In at 2.20 Å (6 O)", "initial-state_shift_in_r²SCAN_eV": -0.52, "shift_with_the_hole_eV": {"r²SCAN": -0.43, "LAK": -0.43, "HSE06": -0.44}}, {"line": "O 1s of atom 89", "neighbours_(and_how_many_O_each_metal_has)": "Zn at 1.88 Å (4 O), In at 2.15 Å (5 O), In at 2.21 Å (6 O), In at 2.49 Å (6 O)", "initial-state_shift_in_r²SCAN_eV": -0.29, "shift_with_the_hole_eV": {"r²SCAN": -0.41, "LAK": -0.39, "HSE06": -0.42}}, {"line": "O 1s of atom 114", "neighbours_(and_how_many_O_each_metal_has)": "Zn at 1.97 Å (4 O), Zn at 1.97 Å (4 O), Zn at 2.05 Å (4 O), In at 2.20 Å (6 O)", "initial-state_shift_in_r²SCAN_eV": -0.05, "shift_with_the_hole_eV": {"r²SCAN": -0.1, "LAK": -0.13, "HSE06": -0.12}}, {"line": "O 1s of atom 154", "neighbours_(and_how_many_O_each_metal_has)": "Ga at 1.93 Å (5 O), Zn at 2.04 Å (4 O), In at 2.19 Å (6 O), In at 2.22 Å (6 O)", "initial-state_shift_in_r²SCAN_eV": 0.43, "shift_with_the_hole_eV": {"r²SCAN": 0.38, "LAK": 0.4, "HSE06": 0.42}}], "initial-state_shifts_of_all_its_atoms_in_r²SCAN_eV": {"In": {"atoms": 24, "standard_deviation": 0.22, "least": -0.56, "most": 0.5, "mean_by_neighbours,_where_three_or_more_have_them": {"the 11 with 5 O": 0.02, "the 12 with 6 O": -0.01}}, "Ga": {"atoms": 24, "standard_deviation": 0.2, "least": -0.32, "most": 0.59, "mean_by_neighbours,_where_three_or_more_have_them": {"the 12 with 4 O": 0.0, "the 11 with 5 O": 0.01}}, "Zn": {"atoms": 24, "standard_deviation": 0.27, "least": -0.58, "most": 0.42, "mean_by_neighbours,_where_three_or_more_have_them": {"the 17 with 4 O": 0.09, "the 5 with 5 O": -0.29}}, "O": {"atoms": 96, "standard_deviation": 0.34, "least": -0.91, "most": 0.72, "mean_by_neighbours,_where_three_or_more_have_them": {"the 6 with Ga2Zn": 0.19, "the 3 with Ga3": 0.22, "the 3 with GaZn3": 0.08, "the 8 with In2Ga": -0.24, "the 3 with In2Ga2": 0.01, "the 4 with In2GaZn": 0.11, "the 4 with In2Zn": -0.47, "the 10 with In2Zn2": -0.13, "the 4 with In3Ga": 0.22, "the 6 with In3Zn": -0.11, "the 9 with InGa2": 0.16, "the 6 with InGa2Zn": 0.26, "the 5 with InGa3": 0.25, "the 7 with InGaZn": -0.27, "the 7 with InGaZn2": 0.12, "the 5 with InZn3": -0.14}}}, "mean_binding_energy_of_O_1s_less_a_metal_line's,_less_the_same_in_its_crystalline_oxide_eV": {"In 3d, against In₂O₃": {"r²SCAN": 0.15, "LAK": 0.13, "HSE06": 0.11}, "Ga 2p, against β-Ga₂O₃": {"r²SCAN": -0.5, "LAK": -0.5, "HSE06": -0.52}, "Zn 2p, against ZnO": {"r²SCAN": -0.42, "LAK": -0.39, "HSE06": -0.39}}, "mean_seconds_for_one_hole_on_16_vCPUs,_with_the_last_two_starting_from_r²SCAN's_orbitals": {"the start in PBEsol": 357, "r²SCAN": 529, "LAK": 598, "HSE06": 3235}, "run_times": ["r²SCAN ground state, with core levels and field gradients, in VASP (168 atoms): 773 s on 16 vCPUs (Intel Xeon).", "single points with a core hole in r²SCAN, then LAK, then HSE06, in VASP, 14 runs (168 atoms): 3,131 to 7,224 s each on 16 vCPUs (AMD EPYC, Intel Xeon).", "LAK ground state, with core levels and field gradients, in VASP (168 atoms): 658 s on 16 vCPUs (AMD EPYC).", "HSE06 ground state, with core levels and field gradients, in VASP (168 atoms): 2,503 s on 16 vCPUs (Intel Xeon)."]}